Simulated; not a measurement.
{"formula": "Ca3MoO6", "space_group": "R-3", "property": "electronic permittivity and Born charges", "method": {"name": "HSE06 perturbation theory, with the ions held, on the structure from r²SCAN", "program": "dft", "known_error": "In our tests of HSE06 on 19 crystals without moments, the electronic permittivity was typically 2% from the measured one, and at worst 35% too low."}, "notes": ["The indices and the reflectance, at normal incidence, hold well below the gap and above the vibrations, and the polarisability is by Clausius and Mossotti's relation. A single permittivity is a mean over directions, and the single index and the reflectance follow from the mean electronic permittivity. The principal indices are listed lowest first, and the birefringence is their spread.", "Tensors have x along a and y in the plane of a and b, and a Born tensor is that of the atom at its site's listed position, with a row for each direction of the field. An element's sites are numbered in the structure's order.", "The structure's stability wasn't tested in HSE06.", "The remaining notes are on the crystal's structure and ground state.", "The gap in r²SCAN is typically 20 to 30% too narrow, by our tests."], "structure": {"cell": {"a": 9.346, "c": 10.937}, "sites": [["Ca", "18f", 0.0423, 0.27, 0.2047], ["Mo", "3a", 0, 0, 0], ["Mo", "3b", 0, 0, 0.5], ["O", "18f", 0.0264, 0.1775, 0.8961], ["O", "18f", 0.0269, 0.185, 0.4037]], "relaxed_in": "r²SCAN", "starting_structure": "a calculated one from the Alexandria database"}, "values": {"electronic_permittivity": 3.74, "refractive_index": 1.93, "principal_refractive_indices": [1.904, 1.949, 1.949], "birefringence": 0.045, "reflectance_below_the_gap": 0.101, "electronic_polarisability_Å3_per_formula_unit": 15.7, "electronic_permittivity_tensor": [[3.8, 0, 0], [0, 3.8, 0], [0, 0, 3.62]], "born_charges_e": [{"site": "Ca", "mean": 2.48, "tensor": [[2.25, -0.11, -0.14], [-0.05, 2.8, -0.12], [-0.43, 0.14, 2.39]]}, {"site": "Mo1", "mean": 7.08, "tensor": [[6.81, 0, 0], [0, 6.81, 0], [0, 0, 7.62]]}, {"site": "Mo2", "mean": 7.17, "tensor": [[7.75, 0.18, 0], [-0.18, 7.75, 0], [0, 0, 6.01]]}, {"site": "O1", "mean": -2.42, "tensor": [[-1.92, 0.54, -0.56], [0.54, -3.01, 1.17], [-0.47, 1.14, -2.33]]}, {"site": "O2", "mean": -2.43, "tensor": [[-1.75, 0.57, -0.41], [0.57, -3.21, 1.06], [-0.33, 1.08, -2.33]]}]}, "ground_state": {"method": "r²SCAN", "program": "dft", "energy_above_hull_meV_per_atom": 0, "magnetic_order": "none"}, "run_times": {"this_property": ["HSE06 single point (20 atoms, 3×3×3 k-mesh): 29 s on 16 vCPUs (AMD EPYC).", "HSE06 DFPT permittivity and Born charges with their ground state (20 atoms, 3×3×3 k-mesh): 5.1 min on 16 vCPUs (AMD EPYC).", "Together these used 89 vCPU-minutes."]}}